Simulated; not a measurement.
{"formula": "Sc2Si2O7", "space_group": "C2/m", "property": "surface energy and band edges", "of": {"face": "(0 1 0)", "termination": "Sc, with 2 O at 0.28 Å beneath it as cut"}, "method": {"name": "r²SCAN on a slab, with HSE06 for the band edges that are marked so", "program": "dft", "known_error": "In our tests on ten faces, ionisation energies were on average 0.4 eV off in HSE06 and 0.8 in r²SCAN, and up to 1.1 and 1.7 too low (MgO), and seven faces' affinities 0.3 and 0.4 eV off on average, and up to 0.9 and 1.2; the surface energy is untested."}, "notes": ["The band edges are the crystal's own, and leave out the face's states in the gap.", "The cut breaks 13.4 Sc–O (2.09 Å) bonds per nm², for the two new faces together.", "The slab is bare and stoichiometric. A learned potential (PET-OMat) chose its cut and starting positions, from which r²SCAN relaxed it, with its middle held. A reconstruction may have been missed.", "The remaining notes are on the crystal's structure and ground state.", "The gap in r²SCAN is typically 20 to 30% too narrow, by our tests."], "values": {"surface_energy_J_per_m2": 1.5, "ionisation_energy_eV": 6.57, "electron_affinity_eV": 1.62, "ionisation_energy_hse06_eV": 7.33, "electron_affinity_hse06_eV": 0.94, "gap_at_face_eV": 4.53, "filled_surface_states_above_valence_top_eV": 0.42, "tensile_surface_stress_averaged_over_directions_N_per_m": 0.4, "outer_atoms_move_out_from_slab_middle_A": {"Sc": -0.26}}, "structure": {"cell": {"a": 6.514, "b": 8.499, "c": 4.688, "beta": 102.8}, "sites": [["Sc", "4g", 0, 0.3097, 0], ["Si", "4i", 0.224, 0, 0.408], ["O", "2c", 0, 0, 0.5], ["O", "4i", 0.3939, 0, 0.7205], ["O", "8j", 0.236, 0.1576, 0.2132]], "relaxed_in": "r²SCAN", "starting_structure": "a measured one from the Crystallography Open Database", "slab": {"atoms": 55, "thickness_A": 21.2, "surface_cell": {"a": 4.69, "b": 6.51, "gamma": 77.2}}}, "ground_state": {"method": "r²SCAN", "program": "dft", "energy_above_hull_meV_per_atom": 0, "magnetic_order": "none"}, "run_times": {"this_property": ["The learned potential PET-OMat, screening and relaxations of candidate slabs, 3 runs (at most 128 atoms): from 57 s (1 face) to 8.1 min (14 faces) on 16 vCPUs (Intel Xeon), summing to 11 min.", "r²SCAN relaxation in a fixed cell, 6 runs (cell with vacuum): from 27 s (33 atoms, 12 k-points, 5 steps) to 3.1 min (66 atoms, 9 k-points, 7 steps) on 16 vCPUs, summing to 8.3 min.", "r²SCAN single point, 7 runs (cell with vacuum): from 7 s (44 atoms, 6 k-points) to 27 s (44 atoms, 12 k-points) on 16 vCPUs, summing to 2.4 min.", "r²SCAN single point, 5 runs: from 3 s (11 atoms, 100 k-points) to 9 s (33 atoms, 9 k-points, cell with vacuum) on 4 vCPUs (AMD EPYC), summing to 27 s.", "r²SCAN single point with band energies, 3 runs (cell with vacuum): from 40 s (44 atoms, 20 k-points, bands at 38 k-points) to 2.0 min (66 atoms, 12 k-points, bands at 29 k-points) on 16 vCPUs, summing to 3.7 min.", "r²SCAN single point with band energies, 2 runs (11 atoms, bands at 1 k-point): 2 s (48 k-points) and 3 s (75 k-points) on 4 vCPUs (AMD EPYC).", "HSE06 single point with band energies (11 atoms, 48 k-points, bands at 2 k-points): 15 s on 16 vCPUs (AMD EPYC).", "HSE06 single point, 3 runs (cell with vacuum): from 89 s (33 atoms, 9 k-points) to 7.2 min (44 atoms, 6 k-points) on 16 vCPUs, summing to 10 min.", "Together these used 9.7 vCPU-hours.", "These runs were for 3 cuts of its faces together."]}}